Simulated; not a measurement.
{"formula": "Tl2CrU2S6", "space_group": "C2/m", "property": "plasma frequency and Fermi velocity", "method": {"name": "r²SCAN+rVV10", "program": "The DFT code and BoltzTraP2 26.3.1", "known_error": "In our tests on 28 metals, its plasma frequencies missed the measured ones by 13% in the median and were mostly too high, most of all in the magnets Fe and FeSn, at 1.7 and 2.6 times the measured."}, "notes": ["BoltzTraP2 interpolated the bands from 1581 irreducible k-points. The sums over the Fermi surface are at 300 K, without spin–orbit coupling. The plasma frequency is Drude's, unscreened. All electrons are taken to have one mean free path λ, which isn't calculated. Correlations that make electrons heavier are left out.", "In reality an actinide's 5f bands are much changed by spin–orbit coupling and by correlation, which are left out, so these figures are only a rough guide wherever those bands reach the Fermi level.", "These are the figures of the magnetic order that is given, and can change much with that order.", "The remaining notes are on the crystal's structure and ground state.", "A partly filled 5f shell has several states in r²SCAN, and a calculation can end in one that is up to 0.1 eV per atom above the lowest, with another gap and another ranking of the magnetic orders.", "The ground state's moments on uranium are the spins alone, without the orbital moments that spin–orbit coupling brings. The real moments on uranium, and their order, may be quite different, or they may vanish.", "r²SCAN puts the filled 5f levels of uranium too high and the empty ones too low, which can close a gap, and then makes its magnetic order unreliable.", "Without a U, r²SCAN+rVV10 can turn an insulating sulfide or selenide with moments into a metal, as r²SCAN did GaV₄S₈ in our tests, though most such metals had no gap in HSE06 either.", "r²SCAN+rVV10 can give a metal moments that are too large, or that the real one lacks, and can choose the wrong order."], "caution": "Some of these results are doubtful; see the notes after them.", "structure": {"cell": {"a": 6.677, "b": 11.627, "c": 7.815, "beta": 107.29}, "sites": [["Tl", "4g", 0, 0.1727, 0], ["Cr", "2c", 0, 0, 0.5], ["U", "4h", 0, 0.3359, 0.5], ["S", "4i", 0.2351, 0, 0.307], ["S", "8j", 0.2191, 0.1541, 0.6917]], "relaxed_in": "r²SCAN+rVV10", "starting_structure": "a calculated one from the Alexandria database"}, "values": {"plasma_frequency_eV": 0.41, "rms_fermi_velocity_1e5_m_per_s": 0.98, "resistivity_times_mean_free_path_1e-16_ohm_m2": 314, "lowest_plasma_frequency_eV": 0.29, "highest_plasma_frequency_eV": 0.49, "resistivity_times_mean_free_path_along_best_axis_1e-16_ohm_m2": 231, "resistivity_times_mean_free_path_along_worst_axis_1e-16_ohm_m2": 537, "spin_polarisation_of_current_percent": 100}, "ground_state": {"method": "r²SCAN+rVV10", "program": "dft", "energy_above_hull_meV_per_atom": 99, "magnetic_order": "ferromagnetic", "kind_of_order_is_decided_in_this_method": false}, "notes_on_the_results": {"notes": ["The plasma frequency is 0.49 eV at 2° from a, 0.43 along b and 0.29 at 2° from the normal to the ab plane, with a root mean square of 0.41.", "The resistivity times λ is 231 × 10⁻¹⁶ Ω m² at 2° from a, 297 along b and 537 at 2° from the normal to the ab plane, with a harmonic mean of 314.", "The mean plasma frequency is 0.41 eV for the majority spin and 0.00 eV for the minority spin, which add in squares. In these sums the two spins have 0.18 and 0.00 states per eV and atom. With one relaxation time, the current's spin polarisation is 100%, in favour of the majority spin.", "In this method it has few carriers, whose number rests on a slight overlap of the bands, so these figures are only rough.", "The remaining notes are on the crystal's structure and ground state.", "The magnetic order is undecided, since the lowest states are too close to rank with confidence.", "Spin–orbit coupling takes the ground state's density of states at the Fermi level from 0.26 to 0.48 per eV per atom."]}, "run_times": {"this_property": ["r²SCAN+rVV10 single point with band energies, 9 runs (11 atoms, 8×8×8 k-mesh, spin-polarised): from 3.4 min (bands at 77 k-points) to 9.4 min (bands at 546 k-points) on 16 vCPUs (Intel Xeon), summing to 56 min.", "BoltzTraP2, band interpolation and Boltzmann transport, 4 runs (11 atoms, 7 bands): from 3 s (77 irreducible k-points) to 11 s (1,581 irreducible k-points) on 4 vCPUs (Intel Xeon), summing to 20 s.", "Together these used 15 vCPU-hours."]}}